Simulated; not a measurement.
{"formula": "Np2OCl8", "space_group": "Immm", "property": "magnetic ground state among collinear orders", "method": {"name": "r²SCAN+rVV10", "program": "dft", "known_error": "On compounds of Ce, Yb and the actinides in our tests, it told rightly whether a magnet has a net moment or is an antiferromagnet in 29 of 41, and gave moments to 30 of 43 that have no magnetic order."}, "notes": ["The moments are spins alone, and a site's is that within a sphere whose radius is about 0.4 of its atom's shortest bond.", "A label such as Cl1 counts that element's sites, in the structure's order.", "The values with spin–orbit coupling rest on a further run, with no atom moved and the spins started along c. All the others leave it out. A small change in an actinide's spin doesn't show that the coupling matters little.", "A partly filled 5f shell has several states in r²SCAN, and a calculation can end in one that is up to 0.1 eV per atom above the lowest, with another gap and another ranking of the magnetic orders.", "The moments on neptunium are the spins alone, without the orbital moment, which opposes the spin and is usually as large or larger. The real moments on neptunium, and their order, may be quite different, or they may vanish.", "The fillings of the 5f orbitals in these states weren't compared, so some of the difference between them may not be a coupling of the spins.", "r²SCAN puts the filled 5f levels of neptunium too high and the empty ones too low, so the real gap may be much wider than r²SCAN's, as it was by 1.5 to 2 eV in our tests of three dioxides.", "With spin–orbit coupling a gap in r²SCAN+rVV10 is usually too narrow, so it needn't be nearer the real one than the gap without."], "caution": "Some of these results are doubtful; see the notes after them.", "structure": {"cell": {"a": 5.364, "b": 9.928, "c": 13.045}, "sites": [["Np", "4i", 0, 0, 0.1553], ["O", "2a", 0, 0, 0], ["Cl", "4i", 0, 0, 0.3439], ["Cl", "4j", 0.5, 0, 0.1443], ["Cl", "8l", 0, 0.2481, 0.1488]], "relaxed_in": "r²SCAN+rVV10", "starting_structure": "a calculated one from the Alexandria database"}, "values": {"magnetic_order": "antiferromagnetic", "kind_of_order_is_decided_in_this_method": true, "net_moment_μB_per_formula_unit": 0.0, "site_moments_μB": {"Np": [1.86, -1.86], "Cl1": [0.08, -0.08], "Cl3": [0.07, -0.07]}, "with_spin_orbit": {"sizes_of_spin_moments_μB": {"Np": 1.73}}, "without_it_on_the_same_k_points": {"sizes_of_spin_moments_μB": {"Np": 1.86}}, "list_of_orders_from_another_structure_or_filling": [{"order": "the ground state's order (spins opposed in all of the Np–Np pairs at 4.05 Å, none at 5.35 Å and half at 6.16 Å)", "energy_meV_per_magnetic_atom": -290}, {"order": "spins opposed in none of the Np–Np pairs at 4.05 Å, none at 5.35 Å and half at 6.16 Å", "energy_meV_per_magnetic_atom": -284}, {"order": "spins opposed in none of the Np–Np pairs at 4.05 Å, all at 5.35 Å and half at 6.16 Å", "energy_meV_per_magnetic_atom": -237}, {"order": "parallel spins (1.8 μB on only half of the Np)", "energy_meV_per_magnetic_atom": -53}, {"order": "spins opposed in all of the Np–Np pairs at 4.05 Å, all at 5.35 Å and half at 6.16 Å", "energy_meV_per_magnetic_atom": -21}, {"order": "parallel spins", "energy_meV_per_magnetic_atom": 0}]}, "ground_state": {"method": "r²SCAN+rVV10", "program": "dft", "energy_above_hull_meV_per_atom": 74}, "notes_on_the_results": {"notes": ["By their coarse meshes of k-points, the list's energies can be several meV off.", "The runs in the list of orders had another structure, spin state or filling of the orbitals than the ground state, so their energies don't measure the coupling of its spins.", "The crystal's relaxation moved far from the starting structure.", "Spins are opposed in all of the Np–Np pairs at 4.05 Å and in none at 5.36 Å. The spins form (011) layers 2.5 to 5.4 Å apart, two up and two down. The pairs that O or Cl bridges at over 140° are Np–O–Np at 4.05 Å (180°), all opposed; and Np–Cl–Np at 5.36 Å (174°), all parallel.", "This is the lowest state found from 14 collinear starts. The list's distances and energies, per Np, are from rougher runs with fewer k-points, on the structure to which parallel spins first relaxed. With the two compared states relaxed and with the full k-points, this state lies 186 meV per Np below parallel spins. The list leaves out further states, from −18.5 up.", "Parallel spins gain 105 meV per Np by a distortion that changes the crystal's symmetry, to which an opposed start led. Much of that gain may come from another filling of the f orbitals, and not from the atoms' moves. No other order was obtained there.", "In its magnetic order, a distortion strains the crystal by up to 0.3%, which is averaged out in the structure that is given."]}}